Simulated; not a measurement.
{"formula": "La3Mg2Zn", "space_group": "Cmmm", "property": "electric field gradients and quadrupole couplings", "method": {"name": "r²SCAN", "program": "dft", "known_error": "In our tests on 74 crystals, 83 quadrupole couplings of various elements lay typically 10% from the measured ones, and within 25% four times in five, though small ones can be far off."}, "notes": ["The gradients are for atoms at rest. Vzz is the tensor's principal value of largest size. A coupling is the size of eQVzz/h, for the isotope's tabulated quadrupole moment Q (Stone, IAEA, INDC(NDS)-0833, 2021). A site's number counts its element's sites in the structure's order."], "caution": "Some of these results are doubtful; see the notes after them.", "structure": {"cell": {"a": 5.518, "b": 16.62, "c": 3.874}, "sites": [["La", "2a", 0, 0, 0], ["La", "4i", 0, 0.3454, 0], ["Mg", "4j", 0, 0.177, 0.5], ["Zn", "2c", 0.5, 0, 0.5]], "relaxed_in": "r²SCAN", "starting_structure": "a calculated one from the Alexandria database"}, "values": {"sites": {"La1": {"Vzz_1e21_V_per_m2": 2.11, "asymmetry": 0.01, "Vzz_axis": "along b", "isotope": "139La", "quadrupole_coupling_size_MHz": 10.5, "highest_NQR_line_MHz": 2.25}, "La2": {"Vzz_1e21_V_per_m2": 2.49, "asymmetry": 0.84, "Vzz_axis": "along a", "isotope": "139La", "quadrupole_coupling_size_MHz": 12.4, "highest_NQR_line_MHz": 2.45}, "Mg": {"Vzz_1e21_V_per_m2": -0.06, "asymmetry": 0.87, "isotope": "25Mg", "quadrupole_coupling_size_MHz": 0.289, "highest_NQR_line_MHz": 0.078}, "Zn": {"Vzz_1e21_V_per_m2": -0.65, "asymmetry": 0.83, "isotope": "67Zn", "quadrupole_coupling_size_MHz": 1.92, "highest_NQR_line_MHz": 0.522}}}, "ground_state": {"method": "r²SCAN", "program": "dft", "energy_above_hull_meV_per_atom": 11, "magnetic_order": "none"}, "notes_on_the_results": {"notes": ["At Mg and Zn, a coarser mesh of k-points may change the gradient by up to a quarter, or by 0.04 × 10²¹ V/m² where it is small.", "Where the asymmetry is near 1, Vzz's sign and axis say little.", "The remaining notes are on the crystal's structure and ground state.", "Another structure of this formula, one from Alexandria in space group P4/mmm, lies 7 meV per atom below the crystal."]}, "run_times": {"this_property": ["r²SCAN single point with electric field gradients, 2 runs (6 atoms): 10 s (1,080 k-points) and 17 s (2,304 k-points) on 16 vCPUs (AMD EPYC)."]}}